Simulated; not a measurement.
{"formula": "Sr2FeRuO6", "space_group": "C2/m", "property": "dielectric response", "method": {"name": "r²SCAN+U (U = 2.5 eV on Fe) finite displacements for the vibrations and the Born charges, by forces and Berry phases, and HSE06 perturbation theory for the electronic permittivity, at 0 K, in its magnetic order and averaged over that order's domains", "program": "dft", "known_error": "In our tests of this method on magnetic insulators in which HSE06 gave a value, most of them with a U, the electronic permittivity was typically 5% from the measured one (12 crystals, whose mean errors reached 10%), and the static one typically 7% (15, many measured at room temperature, whose mean errors reached 21%), but no tested crystal had a moment on a 4d or 5d metal."}, "notes": ["Perturbation theory here doesn't take r²SCAN with spin, so the electronic permittivity is HSE06's, on the same structure.", "The indices and the reflectance, at normal incidence, hold well below the gap and above the vibrations, and the polarisability is by Clausius and Mossotti's relation. A single permittivity is a mean over directions, and the single index and the reflectance follow from the mean electronic permittivity. The principal indices are listed lowest first, and the birefringence is their spread.", "Tensors have x along a and y in the plane of a and b, and a Born tensor is that of the atom at its site's listed position, with a row for each direction of the field. An element's sites are numbered in the structure's order.", "The listed frequencies are harmonic, at Γ and transverse, with each degenerate set given once. Stability away from Γ wasn't calculated.", "The remaining notes are on the crystal's structure and ground state.", "r²SCAN+U can choose the wrong magnetic order, or give one to a crystal that really has none."], "caution": "Some of these results are doubtful; see the notes after them.", "values": {"static_permittivity": 35.1, "electronic_permittivity": 6.28, "ionic_permittivity": 28.8, "refractive_index": 2.51, "principal_refractive_indices": [2.503, 2.505, 2.51], "birefringence": 0.008, "reflectance_below_the_gap": 0.185, "electronic_polarisability_Å3_per_formula_unit": 18.4, "static_permittivity_tensor": [[34.6, 0, 0.7], [0, 37.3, 0], [0.7, 0, 33.4]], "electronic_permittivity_tensor": [[6.27, 0, 0], [0, 6.3, 0], [0, 0, 6.27]], "born_charges_e": [{"site": "Sr", "mean": 2.51, "tensor": [[2.51, 0, 0.03], [0, 2.51, 0], [-0.09, 0, 2.53]]}, {"site": "Fe", "mean": 5.92, "tensor": [[5.93, 0, -0.6], [0, 5.84, 0], [0.5, 0, 5.99]]}, {"site": "Ru", "mean": 6.75, "tensor": [[6.79, 0, 0.28], [0, 6.72, 0], [-0.31, 0, 6.75]]}, {"site": "O1", "mean": -2.96, "tensor": [[-3.89, 0, -1.63], [0, -1.78, 0], [-1.66, 0, -3.2]]}, {"site": "O2", "mean": -2.95, "tensor": [[-2.49, 1.05, 0.88], [1.11, -3.5, -1.35], [0.83, -1.31, -2.85]]}], "infrared_active_frequencies_cm-1": [142, 146, 161, 230, 233, 236, 260, 274, 298, 350, 354, 359, 560, 566, 574], "permittivity_that_each_adds": [3.0, 2.16, 0.91, 5.7, 6.33, 6.19, 0.18, 0.12, 0.06, 0.34, 0.41, 0.58, 1.0, 0.96, 0.88], "other_optical_frequencies_cm-1": [57, 63, 137, 138, 140, 165, 392, 400, 409, 531, 534, 769], "highest_polar_longitudinal_frequency_cm-1": 759}, "structure": {"cell": {"a": 9.604, "b": 5.537, "c": 5.577, "beta": 125.46}, "sites": [["Sr", "4i", 0.2498, 0, 0.7485], ["Fe", "2a", 0, 0, 0], ["Ru", "2d", 0, 0.5, 0.5], ["O", "4i", 0.2532, 0, 0.2094], ["O", "8j", 0.0226, 0.2526, 0.2765]], "relaxed_in": "r²SCAN+U (U = 2.5 eV on Fe)", "starting_structure": "a calculated one from the Alexandria database"}, "ground_state": {"method": "r²SCAN+U", "program": "dft", "energy_above_hull_meV_per_atom": 0, "magnetic_order": "antiferromagnetic"}, "notes_on_the_results": {"notes": ["Of the 28.8 that the ions add to the mean permittivity, 6.33 comes from the vibration at 233 cm⁻¹ (kinetic energy 59% Fe and 39% O), 6.19 from that at 236 cm⁻¹ (61% Fe and 38% O) and 5.70 from that at 230 cm⁻¹ (60% Fe and 38% O). The lowest vibration that adds 0.1 or more is at 142 cm⁻¹ (58% Sr, 23% O and 15% Ru), and adds 3.00. The polar vibrations' mean frequency, weighted by what each adds and taken over inverse squares, is 212 cm⁻¹.", "The lowest optical vibration's kinetic energy is 99% O, and the highest one's 100% O.", "Where the gap without exact exchange is narrow or closed, as it is here, HSE06's electronic permittivity can be far off.", "The structure's symmetry forbids piezoelectricity.", "For comparison, the crystal was relaxed again and calculated wholly in PBEsol, with a U of 3.5 eV on Fe and 3.5 eV on Ru. Its volume there is 1.3% smaller. Its gap on the k-mesh is then 1.13 eV. That gives a mean electronic permittivity of 8.72 and a static one of 38.2, with the lowest vibration at 63 cm⁻¹. That relaxation, and any run in PBEsol with phonons or Berry phases, count in this record's times, but not in its values.", "The remaining notes are on the crystal's structure and ground state.", "In its magnetic order, a distortion strains the crystal by up to 0.2% and shifts atoms by up to 0.06 Å, which is averaged out in the structure that is given.", "The crystal has moments on Ru, which has no U, and in our tests on such compounds the gap in r²SCAN+U was typically a third of HSE06's.", "The ground state leaves out spin–orbit coupling, which is strong on Ru, and can change or remove the moments, and with them the order and any gap."]}, "run_times": {"this_property": ["r²SCAN+U finite-difference Γ-point phonons with their ground state (20 atoms, 108 k-points, spin-polarised): 29 min on 16 vCPUs (AMD EPYC).", "r²SCAN+U single point with Berry-phase polarisation, 61 runs (20 atoms, 196 k-points, spin-polarised): 36 to 67 s each on 16 vCPUs, summing to 49 min.", "HSE06 single point (20 atoms, 32 k-points, spin-polarised): 87 s on 16 vCPUs (AMD EPYC).", "HSE06 DFPT permittivity and Born charges with their ground state (20 atoms, 32 k-points, further k-points of its own for the field's response, spin-polarised): 13 min on 32 vCPUs (AMD EPYC).", "PBEsol+U single point (20 atoms, 32 k-points, spin-polarised): 33 s on 4 vCPUs (AMD EPYC).", "PBEsol+U relaxation, 2 runs (20 atoms, spin-polarised): 33 s (32 k-points, 11 steps) and 36 s (168 k-points, 2 steps) on 16 vCPUs (AMD EPYC).", "PBEsol+U single point with band energies, 2 runs (20 atoms, 168 k-points, spin-polarised): 39 s (bands at 29 k-points) and 71 s (bands at 132 k-points) on 16 vCPUs (AMD EPYC).", "PBEsol+U DFPT Γ-point phonons, permittivity and Born charges with their ground state (20 atoms, 108 k-points, further k-points of its own for the field's response, spin-polarised): 18 min on 16 vCPUs (AMD EPYC).", "Together these used 34 vCPU-hours."]}}